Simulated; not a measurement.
{"reaction": "[RhCl₅(H₂O)]²⁻ + Cl⁻ ⇌ [RhCl₆]³⁻ + H₂O", "what": "Binding of Cl⁻, to give Rh(III) with 6 × chloride, at a net charge of −3", "ligand": {"name": "chloride", "as_a_neutral_molecule": "HCl", "SMILES_without_its_movable_protons,_and_with_its_donors_numbered": "[Cl-:1]"}, "about": "An equilibrium in water at 25 °C and infinite dilution, of the sort that decides what wet etches, cleans and polishes dissolve and keep in solution. A complex here has one central atom, and is given in its lowest form found, with whatever number of bound waters that has. Ions and ligands are crossed to fill series, so many of these species would really precipitate, polymerise or react further, or form too slowly to be seen, and none of that is considered.", "series": ["Binding of Cl⁻, to give M(III) with 6 × chloride, at a net charge of −3", "Binding of L, with a charge of −1, to give Rh(III) with 6 × L, at a net charge of −3", "Binding of Cl⁻, to give Rh(III) with n × chloride, at a net charge of +3 − n"], "method": {"solvent": "There are two models of the water, both inside a continuum. The fuller one gives each solute 12 explicit outer waters, beyond any that are bound to its centre. The other has no outer waters. The continuum has no hydrogen bonds, and hydrates small or highly charged ions too weakly, so without outer waters a reaction that neutralises charge is often too favourable by many powers of ten.", "structures": "The learned potential OrbMol-v2, with a cheap continuum and corrections from DFT, searched the number of bound waters, the donors, the protons' places, the shape and the conformation. The lowest forms were then relaxed in B3LYP-D4 by PySCF, in C-PCM water with SMD's radii, with def2-SVP on H to F, def2-TZVP on heavier atoms (less the main groups' f functions), and diffuse functions on N, chalcogens and halogens. They were ranked by their free energy in ωB97M-V, the main method, less 8 kJ/mol for each bound water, which is our estimate of its gain from outer waters. The lowest was given outer waters, as were any close second and any likely form with one or two more bound waters, which may last only among outer ones. The lowest of those was then taken, by that method and the potential's vibrations, or by DFT's own where those were in doubt. It's used in every method. The model with no outer waters uses the form from which that cluster was begun, which needn't be its own lowest. Except under its clusters, a species is described below as it is with no outer waters.", "outer_waters": "The learned potential searched about 250 arrangements of the outer waters on that form, and B3LYP-D4 relaxed the whole of the likeliest cluster in which the solute keeps its protons and ligands. Its vibrations are from one-sided differences of DFT's forces, less the potential's estimate of their anharmonic error. A solute X has the chemical potential of X(H₂O)₁₂, less that of (H₂O)₁₂ at a twelfth of the liquid's concentration. One minimum so stands for the liquid's many arrangements. Bound waters may come off as it relaxes, which leaves more than 12 outer ones, and those further ones are subtracted at water's own chemical potential. The solute's conformation isn't searched again among the waters, so it may keep an inner hydrogen bond that they would really open. A free ligand, or an ion with only water's ligands, usually has the mean of two or three independent searches. Any CCSD(T) value with outer waters is ωB97M-V's, plus what CCSD(T) changes in the reaction without them, in which each proton is for this counted as H₃O⁺ less H₂O. There is none if a species has another form among the waters.", "free_energies": "All methods share the terms for nuclear motion: a rigid rotor with B3LYP-D4's unscaled harmonic vibrations, from differences of its forces, with Grimme's free-rotor entropy for modes under about 100 cm⁻¹. Small imaginary wavenumbers, which waters' nearly free turns often give, count as real. The terms include the spin's multiplicity and the symmetry number, which for a complex and its clusters is that of its donors on the nearest ideal polyhedron, halved if it's chiral and its ligand isn't. A linear complex has the whole molecule's, if that is larger. Other forms, conformers and orbital degeneracy aren't counted. Solutes are at 1 mol/L, and water is the pure liquid.", "stand_ins": "So it searched again, with a closed-shell element standing in for the centre, for the forms and outer waters of [RhCl₅(H₂O)]²⁻, and for the forms and outer waters of [RhCl₆]³⁻. DFT relaxed both results with the real element, and the second was taken if it was clearly lower or a new form.", "energies": "Final energies are single points by PySCF, in the def2-TZVPD basis with density fitting, in SMD's continuum of water at 25 °C, with SMD18's radii for Br and I and at least 2 Å for each metal. Elements past Kr have def2's scalar-relativistic core potentials, and there is no other relativity, no spin–orbit coupling and no counterpoise correction. The second continuum is C-PCM, with 1.2 times the van der Waals radii (1.32 Å for H, and at least 2.4 Å for metals) and no surface tensions. The values in a vacuum are on the same structures. There most ions with two or more negative charges don't bind their last electrons, which only the basis holds in.", "water": "With outer waters, a water molecule's chemical potential is the step from (H₂O)₁₂ to (H₂O)₁₃, by the means of about 16 searches of each. Without them, it's that of one molecule in the continuum, at 55.34 mol/L.", "properties": "Charges, spins and Wiberg's bond orders are of ωB97M-V's orbitals in SMD, in intrinsic atomic orbitals that are built on the free atoms' Hartree–Fock orbitals. The frontier levels are that calculation's too, where the lowest empty one is often a diffuse state, and the dipole is about the centre of mass.", "tests": "Of 464 species that were searched again with twice the starts, 13 came out over 14 kJ/mol lower with outer waters, which is 2.5 powers of ten in a constant, and 13 as much higher. The largest fall was 25 kJ/mol. Of 925 searches of outer waters on ions that had several, 1 ended over 25 kJ/mol above their middle one, or the lower of two. Such a stray is left out, but wouldn't be noticed in a complex with a ligand, which nearly always has only one. In 189 reactions with no outer waters, ωB97M-V/def2-QZVPPD was 2.9 kJ/mol from the main method on average (4.2% of their free energies' mean size). In 189 reactions with no outer waters, ωB97M-V by Psi4 was 0.9 kJ/mol from the main method on average (1.3% of their free energies' mean size).", "runs": "The runs below include those on rival forms, whose warnings needn't apply to the forms that are used."}, "results": [{"model": "with 12 outer waters", "equation": "[RhCl₅(H₂O)]²⁻ + Cl⁻ ⇌ [RhCl₆]³⁻ + H₂O", "known_error": "Against 553 binding constants that were measured, or follow from measured constants, ωB97M-V's values with 12 outer waters were 2.5 powers of ten off on average (50% of their mean size), with a mean error of +1.8. The other methods' average misses were: PBE0-D3(BJ) 3.3, r²SCAN-D4 2.9, CCSD(T) 2.5 (on 131). Between like-charged cases that differ only in the ion or the ligand, the 2741 changes were off by 67% of their measured mean size, and 92% of the 1754 of a power of ten or more had the right sign. Within one oxidation state, the 2708 changes were off by 67% of their measured mean size, and 92% of the 1736 of a power of ten or more had the right sign. The check of ωB97M-V, whose marks were 2 powers of ten, 50% and 85%, was missed. For the 270 with a ligand that we class, like this one, as binding by one donor, the mean error was +0.3, with a standard deviation of 1.9. For the 39 with this ligand, the mean error was −1.0, with a standard deviation of 2.0. Too few have this case's charges or this ion to give an error for those.", "scatter": "Independent searches of one solute's outer waters scatter by about 6 kJ/mol, which here is a standard deviation of about 1.5 in the value.", "log₁₀ K of binding": {"ωB97M-V": -5.0, "PBE0-D3(BJ)": -5.5, "r²SCAN-D4": -6.1}, "agreement": "The 3 methods agree in sign, and span 1.1, or 22% of ωB97M-V's value. They share the structures and the model of the water, whose errors aren't in that spread."}, {"model": "with no outer waters", "equation": "[RhCl₅(H₂O)]²⁻ + Cl⁻ ⇌ [RhCl₆]³⁻ + H₂O", "known_error": "Against 553 binding constants that were measured, or follow from measured constants, ωB97M-V's values with no outer waters were 9.3 powers of ten off on average (185% of their mean size), with a mean error of +9.3. The other methods' average misses were: PBE0-D3(BJ) 10.0, r²SCAN-D4 10.1, LC-ωPBE-D3(BJ) 10.4, CCSD(T) 9.1 (on 188). Between like-charged cases that differ only in the ion or the ligand, the 2741 changes were off by 121% of their measured mean size, and 93% of the 1754 of a power of ten or more had the right sign. Within one oxidation state, the 2708 changes were off by 120% of their measured mean size, and 93% of the 1736 of a power of ten or more had the right sign. The check of ωB97M-V, whose marks were 2 powers of ten, 50% and 85%, was missed. For the 270 with a ligand that we class, like this one, as binding by one donor, the mean error was +6.9, with a standard deviation of 5.1. For the 39 with this ligand, the mean error was +8.3, with a standard deviation of 4.2. Too few have this case's charges or this ion to give an error for those.", "log₁₀ K of binding": {"ωB97M-V": -1.9, "PBE0-D3(BJ)": -1.9, "r²SCAN-D4": -2.0, "LC-ωPBE-D3(BJ)": -2.3}, "agreement": "The 4 methods agree in sign, and span 0.4, or 21% of ωB97M-V's value. They share the structures and the model of the water, whose errors aren't in that spread.", "in_another_continuum": {"ωB97M-V in C-PCM": -0.4}}], "free_energy's_parts_kJ_per_mol": {"ωB97M-V energy in a vacuum": 548.1, "ωB97M-V SMD solvation": -534.7, "B3LYP-D4 nuclear motion, with spin and symmetry": -2.6, "total with no outer waters": 10.7, "ωB97M-V change to the model with outer waters": 17.7, "total with 12 outer waters": 28.4}, "species": [{"species": "[RhCl₅(H₂O)]²⁻", "spin": "singlet", "spins_tried": ["singlet"], "coordination_number": 6, "shape": "octahedral", "opposite_each_other": ["Cl and Cl", "Cl and Cl", "Cl and H₂O"], "bonds_to_the_centre": [{"donor": "Cl", "B3LYP-D4_lengths_Å": [2.344, 2.393, 2.394, 2.402, 2.402], "ωB97M-V_bond_orders": [0.56, 0.46, 0.46, 0.44, 0.44]}, {"donor": "H₂O", "B3LYP-D4_lengths_Å": [2.146], "ωB97M-V_bond_orders": [0.24]}], "ωB97M-V_charges_e": {"Rh": 0.96, "Cl, on average": -0.62, "H₂O": 0.14}, "most_positive_proton": {"on": "O", "ωB97M-V_charge_e": 0.422, "B3LYP-D4_bond_length_Å": 0.975}, "ωB97M-V_levels_eV": {"highest filled": -8.944, "lowest empty": 0.049}, "ωB97M-V_dipole_D": 7.54, "ωB97M-V_SMD_solvation_energy_kJ_per_mol": -727.0, "B3LYP-D4_zero_point_energy_kJ_per_mol": 81.3, "symmetry_number": 4, "searched": {"relaxations by the learned potential": 352, "constitutions ranked by DFT": 6, "forms that DFT began to relax": 11}, "its_clusters_with_outer_waters": [{"hydrogen_bonds_given_to_the_outer_waters": 2, "hydrogen_bonds_taken_from_them": 9, "ωB97M-V_charge_on_them_e": -0.32, "B3LYP-D4_bonds_to_the_centre_Å": {"Cl": [2.356, 2.39, 2.391, 2.399, 2.402], "H₂O": [2.126]}, "ωB97M-V_chemical_potential_less_that_with_no_outer_waters_kJ_per_mol": -28.7}]}, {"species": "Cl⁻", "spin": "singlet", "ωB97M-V_most_negative_donor's_charge_e": -1.0, "ωB97M-V_levels_eV": {"highest filled": -8.9, "lowest empty": 2.17}, "ωB97M-V_dipole_D": 0.0, "ωB97M-V_SMD_solvation_energy_kJ_per_mol": -269.7, "B3LYP-D4_zero_point_energy_kJ_per_mol": 0.0, "symmetry_number": 1, "its_clusters_with_outer_waters": [{"hydrogen_bonds_given_to_the_outer_waters": 0, "hydrogen_bonds_taken_from_them": 4, "ωB97M-V_charge_on_them_e": -0.25, "ωB97M-V_chemical_potential_less_that_with_no_outer_waters_kJ_per_mol": -32.2}, {"hydrogen_bonds_given_to_the_outer_waters": 0, "hydrogen_bonds_taken_from_them": 4, "ωB97M-V_charge_on_them_e": -0.27, "ωB97M-V_chemical_potential_less_that_with_no_outer_waters_kJ_per_mol": -30.5}, {"hydrogen_bonds_given_to_the_outer_waters": 0, "hydrogen_bonds_taken_from_them": 4, "ωB97M-V_charge_on_them_e": -0.26, "ωB97M-V_chemical_potential_less_that_with_no_outer_waters_kJ_per_mol": -31.9}]}, {"species": "[RhCl₆]³⁻", "spin": "singlet", "spins_tried": ["singlet"], "coordination_number": 6, "shape": "octahedral", "bonds_to_the_centre": [{"donor": "Cl", "B3LYP-D4_lengths_Å": [2.415, 2.415, 2.416, 2.416, 2.416, 2.416], "ωB97M-V_bond_orders": [0.44, 0.44, 0.44, 0.44, 0.44, 0.44]}], "ωB97M-V_charges_e": {"Rh": 0.91, "Cl, on average": -0.65}, "ωB97M-V_levels_eV": {"highest filled": -8.607, "lowest empty": 0.343}, "ωB97M-V_dipole_D": 0.0, "ωB97M-V_SMD_solvation_energy_kJ_per_mol": -1500.6, "B3LYP-D4_zero_point_energy_kJ_per_mol": 16.6, "B3LYP-D4_symmetric_stretch_of_the_bonds_to_the_centre_cm⁻¹": 266, "symmetry_number": 24, "searched": {"relaxations by the learned potential": 352, "constitutions ranked by DFT": 2, "forms that DFT began to relax": 3}, "B3LYP-D4_harmonic_wavenumbers_cm⁻¹": "113 115 120 133 135 137 156 158 161 240 241 266 266 266 267", "B3LYP-D4_atoms_Å": "Rh 0.000 0.000 0.000; Cl 0.815 -2.072 0.938; Cl -0.097 0.966 2.213; Cl -2.272 -0.783 0.242; Cl -0.815 2.072 -0.938; Cl 2.272 0.784 -0.242; Cl 0.097 -0.966 -2.213", "its_clusters_with_outer_waters": [{"hydrogen_bonds_given_to_the_outer_waters": 0, "hydrogen_bonds_taken_from_them": 12, "ωB97M-V_charge_on_them_e": -0.65, "B3LYP-D4_bonds_to_the_centre_Å": {"Cl": [2.384, 2.388, 2.397, 2.406, 2.418, 2.423]}, "ωB97M-V_chemical_potential_less_that_with_no_outer_waters_kJ_per_mol": -51.6}], "the_first_cluster's_B3LYP-D4_atoms_Å": "Rh 0.000 0.000 0.000; Cl 1.265 -1.788 0.996; Cl -0.530 0.779 2.189; Cl -2.030 -1.315 0.003; Cl -1.215 1.836 -0.946; Cl 1.997 1.311 0.016; Cl 0.524 -0.732 -2.249; O 0.581 2.921 -3.387; H -0.002 2.440 -2.764; H 1.409 2.393 -3.393; O 4.199 4.005 -2.232; H 4.003 3.121 -2.600; H 3.351 4.243 -1.797; O 2.426 -3.208 -1.596; H 2.280 -2.915 -0.673; H 1.955 -2.502 -2.084; O -0.975 -1.871 3.952; H -1.414 -2.536 3.369; H -0.795 -1.109 3.360; O 1.428 -2.999 4.676; H 1.259 -3.418 5.532; H 0.563 -2.592 4.423; O -2.179 -3.646 2.172; H -2.242 -2.927 1.510; H -1.427 -4.186 1.830; O 0.315 -5.092 -1.607; H -0.392 -4.497 -1.948; H 1.120 -4.527 -1.652; O 0.121 -4.776 1.145; H 0.493 -3.870 1.165; H 0.115 -4.989 0.180; O 1.596 4.328 -1.137; H 1.185 4.036 -1.980; H 1.607 3.499 -0.616; O 3.002 1.524 -2.991; H 2.683 1.253 -2.102; H 3.146 0.695 -3.472; O -1.503 -3.176 -2.528; H -0.835 -2.474 -2.679; H -1.936 -2.844 -1.717; O -3.961 1.211 0.603; H -3.634 0.292 0.627; H -3.211 1.663 0.168"}], "run_times": ["a search by a learned potential (OrbMol-v2, with a cheap continuum), with single points and forces by B3LYP-D4 in C-PCM water in PySCF, 2 runs (7 to 9 atoms): 60 to 84 s each on 8 vCPUs (AMD EPYC).", "relaxation of the likeliest forms by B3LYP-D4 in C-PCM water, in PySCF, 4 runs (7 to 9 atoms): 48 to 186 s each on 8 vCPUs (AMD EPYC, Intel Xeon).", "a search by a learned potential (OrbMol-v2, with a cheap continuum and a closed-shell stand-in for the centre), with single points and forces by B3LYP-D4 in C-PCM water in PySCF, 2 runs (7 to 9 atoms): 76 to 134 s each on 8 vCPUs (AMD EPYC).", "a search by a learned potential (OrbMol-v2, with a cheap continuum), with single points by B3LYP-D4 in C-PCM water in PySCF (3 atoms): 18 s on 8 vCPUs (AMD EPYC).", "relaxation of the likeliest forms by B3LYP-D4 in C-PCM water, in PySCF (3 atoms): 17 s on 4 vCPUs (AMD EPYC).", "vibrations by B3LYP-D4 in C-PCM water, in PySCF (3 atoms): 5 s on 4 vCPUs (AMD EPYC).", "def2-TZVPD single points in PySCF, in four functionals in SMD water, and in ωB97M-V also in C-PCM and a vacuum, 5 runs (1 to 9 atoms): 9 to 450 s each on 4 vCPUs (AMD EPYC).", "vibrations by B3LYP-D4 in C-PCM water, in PySCF, 2 runs (7 to 9 atoms): 77 to 97 s each on 16 vCPUs (AMD EPYC).", "a search of outer waters by a learned potential (OrbMol-v2, with a cheap continuum), 5 runs (37 to 45 atoms): 419 to 1,063 s each on 32 vCPUs (AMD EPYC).", "relaxation with outer waters by B3LYP-D4 in C-PCM water, in PySCF, 7 runs (37 to 45 atoms): 310 to 1,263 s each on 16 vCPUs (AMD EPYC, Intel Xeon).", "a search of outer waters by a learned potential (OrbMol-v2, with a cheap continuum), with a closed-shell stand-in for the centre, 2 runs (43 to 45 atoms): 465 to 1,001 s each on 32 vCPUs (AMD EPYC, Intel Xeon).", "vibrations with outer waters by B3LYP-D4 in C-PCM water, in PySCF, 7 runs (37 to 45 atoms): 642 to 1,983 s each on 32 vCPUs (AMD EPYC).", "def2-TZVPD single points in PySCF, in three functionals in SMD water, 2 runs (43 to 45 atoms): 1,349 to 1,400 s each on 16 vCPUs (AMD EPYC).", "single point by B3LYP-D4 in C-PCM water, in PySCF (1 atoms): 11 s on 4 vCPUs (AMD EPYC).", "def2-TZVPD single points in PySCF, in three functionals in SMD water, 3 runs (37 atoms): 535 to 639 s each on 8 vCPUs (AMD EPYC, Intel Xeon)."]}